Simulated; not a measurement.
{"material": "amorphous SiO₂/largely crystalline HfO₂ with an oxide layer of V", "family": "dipole layers between amorphous silica and largely crystalline hafnia", "design": {"dopant": "V", "codopant": null, "share": 50}, "added_cations_1e14_per_cm2": {"V": 7.26}, "method": "Learned potentials made this structure. NEP89 quenched the two films, and PET-MAD relaxed them, and then, with every mass set to 25 u, melted the middle of the stack at 5000 K, held it at 3200 K for 4.5 ps, cooled it to 1400 K in 9 ps and then to 100 K, and relaxed it. r²SCAN at 500 eV (PAW, Γ point, dipole correction) then relaxed it for up to 12 steps, towards 0.12 eV/Å. Atoms tagged 0 stayed where the potentials put them, and those tagged 2 moved as one body. The undoped stacks' and crystalline oxides' values were calculated beforehand in the DFT code, with the same PAW files. A threshold shift is the vacuum step of a blank, which is the same stack with a layer of HfO₂, less this stack's.", "check_against_measurements": "This method missed its check: for six elements, differences between mean shifts were 0.32 V off, where 0.25 was allowed and predicting no change gives 0.44. That supports a large change's direction, and not its size. The other quantities are unchecked. No measured shift was compared for V.", "limits": "There is no silicon channel, gate metal or fixed charge, and the layer was put at the interface by hand. The potentials have no explicit long-range electrostatics. PET-MAD's energies favour large dipoles more than r²SCAN's do, so it probably exaggerates differences between layers. The slab's free faces can set its gap. The melt's height is fixed by an assumed volume for each oxide, which the added thickness mostly repeats.", "note": "This is one small glass. Its step scatters from glass to glass by 0.6 to 1.2 V, depending on the layer, so only the mean of many is a prediction. A state's shares are as the DFT code divides it among the atoms, and another division would give other shares.", "zero_of_the_shifts": "The blank only adds HfO₂ to HfO₂, which should shift nothing, yet its vacuum step lies 0.26 ± 0.05 V from that of the stack with no layer, for an unknown cause. So the zero of these shifts is unsure by about that much, and those from the blank were mostly more negative than the measured ones.", "threshold_shift_of_all_cells_V": {"mean": -0.254, "standard_error": 0.067, "cells": 125, "mean_from_the_stack_with_no_layer": 0.003}, "r2SCAN": {"vacuum_step_hafnia_less_silica_eV": -0.853, "slab_gap_eV": 1.94, "highest_filled_state_shares": {"O": 0.95, "Si": 0.0, "Hf": 0.05, "V": 0.0}, "lowest_empty_state_shares": {"O": 0.24, "Si": 0.0, "Hf": 0.01, "V": 0.75}, "threshold_shift_V": 0.079, "largest_force_left_eV_per_angstrom": 0.855, "dopants": {"V": {"effective_coordination_number": 3.57, "oxygen_bond_angstrom": 1.709, "share_of_its_oxygens_on_Si": 0.08, "share_of_its_oxygens_on_Hf": 0.38}}, "Si_O_Si_bridges": 47, "oxygens_on_one_Si": 2, "O_O_bonds": 0}, "structure_from_the_learned_potentials": {"cell_angstrom": [10.5, 10.5, 30.0], "elements": "O O O O O O Si O O O O Si O Si O O O O O O Si Si O O O Si O O Si Si O O Si O O O Si Si O O O Si O Si O Si O O O O O Si Si Si O O Si Si O Si O Si O Si O O O Si O O O Si O O O Hf O O O Hf Hf Hf O O O Hf Hf O O O O O O O O O O O Hf O O Hf O Hf O Hf O O Hf Hf O O Hf O O Hf Hf Hf O O O O O Hf Hf Hf O O O O O O Hf O O O Hf Hf O O Hf Hf O O O V V V O V O V V O O V O V O O O O O O O O O O O O O O", "tags": "1000110101101101010001000110101111010011010010111001100011011011001000101211222212112122121222211111122121122121211221122221211112122112111222121111111111111111111111111111", "positions_angstrom": [[0.109, 5.412, 12.354], [0.661, 9.747, 8.103], [6.392, 0.08, 5.838], [7.056, 6.276, 7.728], [8.927, 0.976, 11.632], [6.522, 4.474, 9.552], [3.548, 4.322, 8.35], [6.648, 7.983, 16.635], [1.014, 5.761, 5.48], [2.163, 8.779, 10.314], [5.659, 0.11, 12.626], [2.032, 4.522, 5.779], [3.279, 6.708, 11.66], [6.594, 9.446, 9.844], [0.21, 8.219, 5.985], [8.653, 2.198, 9.409], [8.786, 9.761, 6.828], [3.602, 5.365, 9.552], [6.623, 9.384, 8.252], [3.448, 2.837, 8.997], [7.683, 5.137, 8.659], [5.12, 9.141, 12.151], [4.848, 4.446, 7.38], [6.923, 8.059, 5.903], [3.56, 4.6, 5.127], [10.307, 6.025, 9.407], [4.94, 4.512, 11.678], [0.083, 6.417, 7.891], [1.646, 10.033, 9.422], [8.781, 2.547, 7.852], [7.565, 8.296, 10.497], [2.414, 4.241, 11.72], [2.493, 8.122, 11.768], [3.573, 9.019, 12.6], [0.452, 0.403, 5.725], [0.262, 2.806, 11.67], [10.4, 6.648, 6.281], [6.131, 1.59, 6.405], [0.622, 4.7, 9.867], [8.935, 7.487, 12.557], [1.228, 3.154, 5.33], [0.833, 4.273, 11.43], [7.602, 1.926, 6.965], [0.953, 1.858, 6.291], [0.092, 7.213, 10.454], [5.069, 4.354, 5.774], [8.742, 5.765, 9.671], [5.152, 9.13, 10.523], [7.122, 2.953, 11.487], [2.431, 1.623, 6.9], [10.278, 2.245, 7.345], [0.046, 1.208, 11.699], [7.821, 1.696, 10.701], [3.51, 1.493, 8.093], [5.62, 2.829, 5.454], [5.017, 1.381, 7.559], [7.461, 7.368, 11.864], [6.469, 4.428, 11.179], [8.871, 6.285, 5.795], [3.577, 5.208, 11.168], [0.842, 0.508, 10.472], [7.275, 6.494, 6.136], [7.171, 5.768, 11.759], [10.401, 7.013, 12.067], [2.263, 4.556, 7.391], [8.531, 4.134, 7.72], [6.865, 0.506, 10.215], [10.399, 9.663, 6.657], [6.222, 5.468, 5.381], [3.064, 0.186, 8.902], [1.129, 7.912, 12.643], [7.186, 9.444, 6.717], [0.649, 9.315, 21.125], [4.059, 10.272, 24.86], [4.026, 9.288, 20.942], [9.443, 8.1, 20.732], [9.295, 2.625, 22.859], [7.555, 7.832, 24.815], [7.561, 10.274, 24.863], [5.806, 3.873, 24.443], [5.814, 2.868, 20.763], [7.557, 1.214, 23.338], [9.245, 8.153, 16.66], [7.458, 1.455, 21.037], [4.056, 2.579, 24.81], [0.612, 0.312, 19.693], [4.061, 6.459, 23.337], [9.308, 0.095, 23.049], [3.396, 7.443, 18.714], [4.055, 5.022, 24.869], [1.526, 8.29, 16.724], [2.301, 2.619, 22.858], [0.561, 5.018, 24.873], [9.303, 7.873, 22.857], [5.81, 0.096, 23.046], [6.141, 5.751, 15.036], [0.533, 1.512, 21.271], [9.159, 6.847, 19.118], [2.328, 3.046, 20.765], [7.652, 6.732, 21.211], [0.53, 3.978, 20.966], [5.81, 9.124, 24.435], [5.804, 2.622, 22.855], [4.203, 5.577, 19.472], [7.556, 5.023, 24.872], [9.264, 2.896, 20.732], [3.884, 10.215, 17.221], [0.551, 2.576, 24.813], [9.305, 3.873, 24.447], [5.861, 8.266, 20.744], [5.809, 5.343, 23.053], [4.118, 1.488, 21.2], [7.558, 6.462, 23.343], [3.942, 6.741, 21.158], [2.26, 1.666, 19.326], [2.312, 9.121, 24.436], [0.562, 6.456, 23.34], [7.798, 0.124, 19.424], [6.203, 8.034, 12.685], [2.317, 7.868, 22.851], [7.55, 2.58, 24.816], [4.065, 7.829, 24.808], [9.309, 5.346, 23.061], [2.32, 8.159, 20.667], [4.058, 1.21, 23.335], [0.417, 5.439, 19.516], [0.532, 6.638, 21.235], [9.27, 4.302, 19.208], [4.103, 7.638, 16.25], [0.566, 7.827, 24.807], [9.534, 9.53, 19.188], [2.309, 5.341, 23.05], [9.309, 9.125, 24.441], [7.308, 5.572, 17.371], [7.748, 10.338, 17.332], [0.559, 10.268, 24.866], [7.594, 5.526, 19.499], [4.013, 0.309, 19.515], [4.117, 4.048, 20.924], [2.306, 0.093, 23.047], [0.557, 1.208, 23.34], [2.307, 3.872, 24.443], [0.951, 7.511, 19.102], [5.81, 7.871, 22.851], [7.611, 1.542, 14.076], [5.203, 3.313, 17.61], [3.175, 8.433, 17.298], [7.818, 9.117, 16.221], [8.731, 9.642, 14.656], [5.994, 6.218, 16.533], [7.706, 9.228, 20.904], [6.076, 0.758, 14.184], [9.294, 0.725, 14.295], [0.272, 0.673, 13.209], [9.782, 1.353, 15.645], [0.109, 7.478, 17.547], [2.283, 9.686, 19.163], [3.514, 1.12, 16.123], [6.265, 9.965, 15.139], [5.877, 4.26, 19.182], [9.395, 1.514, 19.266], [5.364, 1.91, 18.935], [2.312, 4.743, 19.295], [2.036, 0.974, 15.629], [5.9, 6.842, 19.342], [3.648, 2.598, 17.047], [4.648, 5.105, 17.327], [4.576, 1.491, 14.734], [7.528, 4.014, 20.993], [6.318, 2.93, 16.579], [5.855, 9.844, 19.353], [0.289, 5.879, 17.287]]}, "structure_after_r2SCAN": {"cell_angstrom": [10.5, 10.5, 30.0], "elements": "O O O O O O Si O O O O Si O Si O O O O O O Si Si O O O Si O O Si Si O O Si O O O Si Si O O O Si O Si O Si O O O O O Si Si Si O O Si Si O Si O Si O Si O O O Si O O O Si O O O Hf O O O Hf Hf Hf O O O Hf Hf O O O O O O O O O O O Hf O O Hf O Hf O Hf O O Hf Hf O O Hf O O Hf Hf Hf O O O O O Hf Hf Hf O O O O O O Hf O O O Hf Hf O O Hf Hf O O O V V V O V O V V O O V O V O O O O O O O O O O O O O O", "tags": "1000110101101101010001000110101111010011010010111001100011011011001000101211222212112122121222211111122121122121211221122221211112122112111222121111111111111111111111111111", "positions_angstrom": [[0.154, 5.418, 12.358], [0.661, 9.747, 8.103], [6.392, 0.08, 5.838], [7.056, 6.276, 7.728], [9.014, 0.972, 11.616], [6.538, 4.456, 9.557], [3.548, 4.322, 8.35], [8.072, 8.046, 17.456], [1.014, 5.761, 5.48], [2.191, 8.798, 10.336], [5.835, -0.06, 13.069], [2.032, 4.522, 5.779], [3.337, 6.729, 11.646], [6.625, 9.457, 9.864], [0.21, 8.219, 5.985], [8.684, 2.212, 9.408], [8.786, 9.761, 6.828], [3.625, 5.374, 9.544], [6.623, 9.384, 8.252], [3.448, 2.837, 8.997], [7.683, 5.137, 8.659], [5.208, 9.141, 12.289], [4.848, 4.446, 7.38], [6.923, 8.059, 5.903], [3.56, 4.6, 5.127], [10.317, 6.013, 9.408], [4.987, 4.535, 11.672], [0.083, 6.417, 7.891], [1.656, 10.032, 9.42], [8.781, 2.547, 7.852], [7.572, 8.272, 10.494], [2.456, 4.256, 11.704], [2.557, 8.143, 11.784], [3.631, 9.018, 12.647], [0.452, 0.403, 5.725], [0.328, 2.798, 11.731], [10.4, 6.648, 6.281], [6.131, 1.59, 6.405], [0.618, 4.682, 9.878], [8.98, 7.499, 12.544], [1.228, 3.154, 5.33], [0.869, 4.268, 11.443], [7.602, 1.926, 6.965], [0.953, 1.858, 6.291], [0.129, 7.201, 10.45], [5.069, 4.354, 5.774], [8.75, 5.774, 9.661], [5.219, 9.241, 10.656], [7.184, 2.94, 11.508], [2.431, 1.623, 6.9], [10.278, 2.245, 7.345], [0.11, 1.201, 11.702], [7.9, 1.691, 10.718], [3.51, 1.493, 8.093], [5.62, 2.829, 5.454], [5.017, 1.381, 7.559], [7.504, 7.332, 11.86], [6.519, 4.405, 11.185], [8.871, 6.285, 5.795], [3.619, 5.225, 11.161], [0.872, 0.528, 10.445], [7.275, 6.494, 6.136], [7.256, 5.726, 11.76], [10.452, 7.015, 12.066], [2.263, 4.556, 7.391], [8.531, 4.134, 7.72], [6.938, 0.502, 10.239], [10.399, 9.663, 6.657], [6.222, 5.468, 5.381], [3.064, 0.186, 8.902], [1.183, 7.907, 12.643], [7.186, 9.444, 6.717], [2.061, 9.289, 22.208], [5.48, 10.256, 25.954], [5.449, 9.274, 22.055], [10.851, 8.092, 21.833], [10.716, 2.609, 23.953], [8.976, 7.816, 25.909], [8.982, 10.259, 25.957], [7.227, 3.857, 25.537], [7.244, 2.842, 21.84], [8.978, 1.198, 24.432], [10.711, 8.238, 17.787], [8.879, 1.432, 22.104], [5.477, 2.563, 25.904], [2.03, 0.285, 20.787], [5.482, 6.443, 24.431], [10.729, 0.079, 24.143], [4.814, 7.413, 19.845], [5.476, 5.006, 25.962], [2.975, 8.215, 17.84], [3.722, 2.603, 23.952], [1.982, 5.003, 25.967], [10.724, 7.857, 23.951], [7.231, 0.08, 24.14], [7.526, 5.71, 16.125], [1.954, 1.489, 22.357], [10.616, 6.827, 20.211], [3.754, 3.017, 21.865], [9.072, 6.725, 22.286], [1.946, 3.949, 22.075], [7.231, 9.108, 25.529], [7.225, 2.606, 23.949], [5.634, 5.535, 20.575], [8.977, 5.008, 25.966], [10.672, 2.868, 21.824], [5.272, 10.153, 18.335], [1.972, 2.561, 25.907], [10.726, 3.858, 25.541], [7.29, 8.253, 21.845], [7.23, 5.327, 24.147], [5.54, 1.47, 22.291], [8.979, 6.446, 24.437], [5.352, 6.713, 22.254], [3.687, 1.649, 20.419], [3.733, 9.105, 25.53], [1.983, 6.44, 24.434], [9.212, 0.101, 20.468], [6.224, 7.916, 12.689], [3.738, 7.852, 23.945], [8.971, 2.565, 25.91], [5.486, 7.814, 25.902], [10.73, 5.331, 24.155], [3.756, 8.146, 21.785], [5.479, 1.194, 24.429], [1.85, 5.389, 20.64], [1.948, 6.624, 22.323], [10.688, 4.278, 20.308], [5.564, 7.545, 17.412], [1.987, 7.811, 25.901], [10.948, 9.5, 20.256], [3.73, 5.325, 24.144], [10.73, 9.11, 25.535], [8.693, 5.671, 18.463], [9.081, 10.393, 18.336], [1.98, 10.252, 25.96], [9.012, 5.517, 20.571], [5.437, 0.285, 20.624], [5.553, 4.024, 22.019], [3.727, 0.077, 24.141], [1.978, 1.193, 24.434], [3.728, 3.857, 25.537], [2.411, 7.458, 20.189], [7.232, 7.856, 23.945], [8.314, 1.08, 14.361], [6.602, 3.299, 18.661], [4.614, 8.379, 18.424], [9.358, 9.135, 17.26], [9.899, 9.741, 15.664], [7.375, 6.273, 17.582], [9.128, 9.228, 21.974], [6.78, 0.224, 14.568], [10.03, 0.726, 14.678], [0.497, 0.586, 13.159], [10.617, 1.92, 15.533], [1.56, 7.426, 18.677], [3.705, 9.655, 20.27], [4.777, 1.024, 17.254], [7.201, 9.375, 15.255], [7.313, 4.225, 20.253], [10.81, 1.492, 20.348], [6.781, 1.887, 20.001], [3.736, 4.712, 20.401], [3.236, 0.891, 16.927], [7.306, 6.828, 20.445], [5.075, 2.544, 18.061], [6.064, 5.08, 18.425], [5.708, 1.038, 15.746], [8.942, 4.002, 22.082], [7.729, 2.972, 17.631], [7.269, 9.81, 20.439], [1.702, 5.839, 18.383]]}, "run_times": ["melt and quench of 2 cells with the learned potential PET-MAD, 64 runs (172 atoms): 2,081 to 5,936 s each on 4 vCPUs (AMD EPYC, Intel Xeon).", "r²SCAN relaxation, 128 runs (172 atoms): 104 to 733 s each on 16 vCPUs (AMD EPYC, Intel Xeon).", "HSE06 single point, 4 runs (172 atoms): 557 to 805 s each on 16 vCPUs (AMD EPYC)."]}